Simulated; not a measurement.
{"formula": "Tl8Pb", "space_group": "I4/mmm", "property": "plasma frequency and Fermi velocity", "method": {"name": "r²SCAN", "program": "The DFT code and BoltzTraP2 26.3.1", "known_error": "In our tests on 28 metals, its plasma frequencies missed the measured ones by 13% in the median and were mostly too high, most of all in the magnets Fe and FeSn, at 1.7 and 2.6 times the measured."}, "notes": ["BoltzTraP2 interpolated the bands from 1311 irreducible k-points. The sums over the Fermi surface are at 300 K, without spin–orbit coupling. The plasma frequency is Drude's, unscreened. All electrons are taken to have one mean free path λ, which isn't calculated. Correlations that make electrons heavier are left out."], "values": {"plasma_frequency_eV": 6.89, "rms_fermi_velocity_1e5_m_per_s": 11.0, "resistivity_times_mean_free_path_1e-16_ohm_m2": 12.1, "lowest_plasma_frequency_eV": 6.83, "highest_plasma_frequency_eV": 7.0, "resistivity_times_mean_free_path_along_best_axis_1e-16_ohm_m2": 11.1, "resistivity_times_mean_free_path_along_worst_axis_1e-16_ohm_m2": 12.7}, "structure": {"cell": {"a": 11.878, "c": 3.863}, "sites": [["Tl", "8h", 0.3335, 0.3335, 0], ["Tl", "8i", 0.3338, 0, 0], ["Pb", "2a", 0, 0, 0]], "relaxed_in": "r²SCAN", "starting_structure": "a calculated one from the Alexandria database"}, "ground_state": {"method": "r²SCAN", "program": "dft", "energy_above_hull_meV_per_atom": 11, "magnetic_order": "none"}, "notes_on_the_results": {"notes": ["The plasma frequency is 6.83 eV in the ab plane and 7.00 along c, with a root mean square of 6.89. On their own k-mesh, these sums have 0.45 states per eV and atom at the Fermi level.", "The resistivity times λ is 12.7 × 10⁻¹⁶ Ω m² in the ab plane and 11.1 along c, with a harmonic mean of 12.1."]}, "run_times": {"this_property": ["r²SCAN single point with band energies (9 atoms, 160 k-points, bands at 48 k-points): 24 s on 4 vCPUs (Intel Xeon).", "r²SCAN single point with band energies, 8 runs (9 atoms, 160 k-points): from 10 s (bands at 96 k-points) to 45 s (bands at 1,311 k-points) on 16 vCPUs (Intel Xeon), summing to 2.8 min.", "BoltzTraP2, band interpolation and Boltzmann transport, 5 runs (9 atoms): from 13 s (9 bands, 48 irreducible k-points) to 33 s (11 bands, 1,311 irreducible k-points) on 4 vCPUs (AMD EPYC), summing to 89 s.", "Together these used 52 vCPU-minutes."]}}